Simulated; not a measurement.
{"formula": "Cu3NbO4", "space_group": "I-42m", "property": "Seebeck coefficient against doping and temperature", "of": {"carriers": "holes"}, "method": {"name": "Boltzmann equation at a constant relaxation time, on r²SCAN's bands with spin–orbit coupling", "program": "The DFT code and BoltzTraP2 26.3.1", "known_error": "In our tests on six undoped semimetals at 300 K, it had the wrong sign in four, and missed the measured coefficients by 9 to 177 μV/K. In later tests with the DFT code on ScAs and WSi₂, whose bands overlap by over 1 eV, it had the right signs, and missed their small coefficients by up to 7 μV/K. In our tests on 18 doped crystals with gaps under 1 eV in r²SCAN, it missed 76 measured coefficients by 24 μV/K in the median, and nine in ten by under 100."}, "notes": ["BoltzTraP2 interpolated the bands from 102 k-points that symmetry leaves distinct, and misses further points near the edges by about 2 meV.", "Each mass is that of one parabolic band with as many holes and the same conductivity or Seebeck coefficient. Those are of the holes alone, and count the undoped crystal's own among them.", "The values without an axis are for grains of all orientations side by side.", "While one sign of carrier conducts, the coefficient depends on how the relaxation time changes with energy, and not on its length. The second set of values has scattering in proportion to the density of states, which in doped crystals missed measurements by more, nearly always falling short, and sometimes had the wrong sign. Among undoped semimetals it had the measured sign in CoSi, NbP, NbAs, TaAs and ScAs, but on r²SCAN's bands not in Fe₂VAl.", "Doping only moves the Fermi level in the static crystal's bands, which is crude at 10²¹ per cm³. Phonon drag and polarons are left out, and whether the crystal can be so doped or so heated isn't calculated.", "The remaining notes are on the crystal's structure and ground state.", "r²SCAN binds monovalent Cu in oxides too weakly against divalent Cu and the metal, by about 0.1 eV for each Cu atom in our test against measurement. So it makes Cu₂O unstable against CuO and Cu, though the real one is stable.", "r²SCAN puts Cu's and Ag's filled d levels too high, so such a compound's gap is typically 0.8 to 1.5 eV too narrow, and can close."], "caution": "Some of these results are doubtful; see the notes after them.", "values": {"net_doping_per_cm3": [1e+18, 1e+19, 1e+20, 1e+21], "seebeck_coefficient_microvolt_per_K": {"300 K": [-38, -33, 33, 135], "600 K": [-71, -70, -58, 68], "900 K": [-85, -85, -83, -29]}, "seebeck_coefficient_with_scattering_by_density_of_states_microvolt_per_K": {"300 K": [-71, -73, -92, -152], "600 K": [-76, -77, -85, -134], "900 K": [-75, -76, -81, -116]}, "seebeck_coefficient_by_axis_microvolt_per_K": {"a": {"300 K": [-58, -54, 3, 139], "600 K": [-82, -81, -72, 52], "900 K": [-92, -92, -91, -46]}, "c": {"300 K": [-10, -3, 69, 131], "600 K": [-54, -52, -34, 87], "900 K": [-74, -73, -69, -3]}}, "conductivity_over_relaxation_time_1e18_per_ohm_m_s": {"300 K": [3.1, 3.0, 2.8, 7.0], "600 K": [7.5, 7.4, 6.7, 6.4], "900 K": [13, 13, 12, 8.8]}, "conductivity_over_relaxation_time_by_axis_1e18_per_ohm_m_s": {"a": {"300 K": [2.7, 2.6, 2.3, 4.9], "600 K": [7.1, 7.0, 6.2, 5.2], "900 K": [13, 13, 12, 8.0]}, "c": {"300 K": [3.8, 3.7, 3.8, 11], "600 K": [8.4, 8.3, 7.7, 8.7], "900 K": [14, 14, 13, 10]}}, "undoped_seebeck_coefficient_microvolt_per_K": {"300 K": -39, "600 K": -71, "900 K": -85}, "undoped_seebeck_coefficient_with_scattering_by_density_of_states_microvolt_per_K": {"300 K": -71, "600 K": -76, "900 K": -75}, "undoped_seebeck_coefficient_by_axis_microvolt_per_K": {"a": {"300 K": -59, "600 K": -82, "900 K": -92}, "c": {"300 K": -11, "600 K": -54, "900 K": -74}}, "undoped_conductivity_over_relaxation_time_1e18_per_ohm_m_s": {"300 K": 3.1, "600 K": 7.5, "900 K": 13}, "undoped_conductivity_over_relaxation_time_by_axis_1e18_per_ohm_m_s": {"a": {"300 K": 2.7, "600 K": 7.1, "900 K": 13}, "c": {"300 K": 3.8, "600 K": 8.4, "900 K": 14}}, "undoped_carriers_of_each_sign_per_cm3": {"300 K": 5e+19, "600 K": 1.4e+20, "900 K": 2.5e+20}, "fermi_level_below_the_valence_band_top_eV": {"300 K": [-0.06, -0.06, -0.04, 0.03], "600 K": [-0.14, -0.14, -0.12, -0.03], "900 K": [-0.22, -0.22, -0.2, -0.1]}, "conductivity_mass_in_electron_masses": {"300 K": [3.9, 3.9, 3.9, 4.3], "600 K": [6.8, 6.8, 6.9, 7.4], "900 K": [11, 11, 11, 11]}, "seebeck_mass_in_electron_masses": {"300 K": [7.2, 7.2, 7.1, 6.7], "600 K": [6.0, 6.0, 6.0, 5.8], "900 K": [5.5, 5.5, 5.5, 5.4]}, "highest_power_factor_over_relaxation_time_1e10_W_per_m_K2_s": {"300 K": 13, "600 K": 3.0}, "doping_at_that_power_factor_per_cm3": {"300 K": 1e+21, "600 K": 1e+21}, "seebeck_coefficient_at_that_power_factor_microvolt_per_K": {"300 K": 135, "600 K": 68}, "overlap_of_these_bands_eV": 0.03}, "structure": {"cell": {"a": 4.65, "c": 9.142}, "sites": [["Cu", "2a", 0, 0, 0], ["Cu", "4d", 0, 0.5, 0.25], ["Nb", "2b", 0, 0, 0.5], ["O", "8i", 0.2347, 0.2347, 0.3816]], "relaxed_in": "r²SCAN", "starting_structure": "a calculated one from the Open Quantum Materials Database"}, "ground_state": {"method": "r²SCAN", "program": "dft", "energy_above_hull_meV_per_atom": 206, "magnetic_order": "none"}, "notes_on_the_results": {"notes": ["The undoped crystal's own electrons and holes change the coefficient by 10 μV/K or more up to 10²¹ per cm³ at 300 K, up to 10²¹ at 600 K and up to 10²¹ at 900 K, and the second set's often at heavier doping and lower temperature too. Those values, of which some even have their sign reversed, hang on the overlap, and on giving electrons and holes the same relaxation time. r²SCAN can close a real gap. HSE06 gives these bands a gap of 1.35 eV.", "The bands have an overlap of 0.03 eV, against a gap or overlap of under 0.05 eV without spin–orbit coupling. A narrow gap or an overlap can change much with the method, and these results with it.", "Within 0.3 eV of their top, the valence bands have maxima at a point near k = (0.29, 0, 0) (4 valleys, in one spin–orbit branch), at a point near k = (0.35, 0, 0) (4 valleys, in one spin–orbit branch, 0.01 eV lower), at the zone-boundary point k = (0, 0, 1) (one valley, 0.10 eV lower), at the zone-boundary point k = (0.5, 0.5, 0.5) (2 valleys, 0.14 eV lower) and further off at other points. Here k is in the reciprocal axes of the conventional cell. Valleys with a barrier of under 15 meV between them count as one. Where the coupling parts the spins, a valley that is named for a point may lie beside it.", "If the real crystal has a gap, even HSE06 may leave it too narrow or closed, since the structure was relaxed without one, which can move the bonds that set it.", "The undoped values hang on the overlap, and the coefficient above all on the assumption that electrons and holes have the same relaxation time.", "The highest power factor is sought among the dopings of 10¹⁷ to 10²¹ per cm³ that give the coefficient the carriers' own sign, and leave the Fermi level within 0.5 eV of the overlap. At 300 and 600 K it is still rising at one of those limits. At 900 K there is no such doping. At 600 K its coefficient is under 100 μV/K in size, so the carriers' own conduction of heat would leave a poor thermoelectric."]}, "run_times": {"this_property": ["r²SCAN+SOC single point with band energies, 3 runs (8 atoms, 600 k-points): from 10 s (bands at 69 k-points) to 35 s (bands at 13 k-points) on 16 vCPUs, summing to 77 s.", "BoltzTraP2, band interpolation and Boltzmann transport (8 atoms, 22 bands, 102 irreducible k-points): 14 s on 4 vCPUs (AMD EPYC).", "BoltzTraP2, band interpolation and search for valleys (8 atoms, 22 bands, 102 irreducible k-points): 4 s on 4 vCPUs (AMD EPYC).", "Together these used 22 vCPU-minutes."]}}